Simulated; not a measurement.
{"stack_from_the_bottom_up": "Ru(0001) | about 12 Si atoms per nm² | Ru(0001)", "subject": "The electrical resistance and the adhesion of a join that holds foreign atoms, such as an etch, a precursor or the air leaves, as at the floor of a via in a chip's wiring.", "series": ["Conductors on both sides of about 12 Si atoms per nm² (what changes is the conductor)", "Si between two crystals of Ru(0001) (what changes is its amount)", "About 12 foreign atoms per nm² between two crystals of Ru(0001) (what changes is their element)"], "method": {"structure": "Plane-wave PAW r²SCAN in our DFT code, at 0 K, with a smooth cutoff centred on 450 eV and no spin–orbit coupling. The slab has 99 atoms and 57 Å², with vacuum beyond it and a dipole correction. Its crystals share one plane lattice, at which each bulk was relaxed along the normal. Each lead's outer planes keep that bulk's spacing, and the upper ones move as one block. The rest was relaxed with 12 k-points in the plane and 0.2 eV of Gaussian smearing, without spin.", "search": "The learned potentials PET-MAD-XS and PET-MAD proposed forms, in 1,575 relaxations and short anneals. Those varied each crystal's translation and twin, the foreign atoms' places, and the number of each lead's atoms at its face (by whole formula units), which come from or go to its bulk. The first, independent searches ended 0.00, 0.19, 0.19 and 0.19 J/m² over PET-MAD's lowest, and others went on from their forms, so a lower one may well exist. r²SCAN relaxed 14 forms, and the lowest that kept both leads' crystals whole is given, whose start PET-MAD had put 0.07 J/m² over its own. The faces, their orientation and the repeat were chosen, and the foreign atoms were kept at the join and from forming a gas's molecules, so their loss wasn't tried.", "resistance": "Landauer transmission at zero bias between two semi-infinite perfect crystals, from plane-wave PAW DFT in our DFT code, in r²SCAN, PBEsol and LAK (the meta-GGA of Lebeda, Aschebrock and Kümmel), all on one structure. The junction's potential comes from a slab of 198 atoms, with about 15 Å or more of each crystal, k-points that span 38 Å or more, a Gaussian smearing of 0.1 eV and no search for lower electronic states. Each crystal's potential comes from a bulk run of its own. The plane waves fade out smoothly around 450 eV in r²SCAN, 360 eV in PBEsol and 570 eV in LAK. The conductance per area, G, is averaged over the electrons' energies at 300 K, with the atoms at rest, and is summed over 100 inequivalent k-points in r²SCAN, on a fixed mesh of 14×14. With G₁ and G₂ the perfect crystals' ballistic conductances, the specific resistance is 1/G − (1/G₁ + 1/G₂)/2, a formula that takes the arriving electrons' directions to be randomised. 1 fΩ m² is 10⁻¹⁵ Ω m².", "adhesion": "The work of separation is the least that was found for a cut at the join, with the foreign atoms free to take any place on either face, so a fast crack may need more. The leads' atoms only relax after each such move, though that can rebuild a face. None comes from or goes to the bulk on parting, so the faces keep any vacancies of the join. The potentials relaxed 690 partings, and r²SCAN their best 6. Those came from two independent searches, whose works agreed within 0.01 J/m². They tried other places for the foreign atoms only in cuts that ran among them or within about a plane of the nearest, though then from any depth, and only relaxed the other cuts. Each half keeps the stack's plane lattice, and was shaken and relaxed by r²SCAN, with no other search for reconstructions. The energies are single points with 28 k-points and 0.15 eV of smearing, extrapolated to none, each with a search for lower electronic states, which tries other magnetic orders in r²SCAN only. PBEsol and RPBE use r²SCAN's structures, scaled evenly to their own mean volume of the two leads."}, "checks_and_errors": {"resistance": "This method missed its lab check. On sharp joins of 27 pairs of elemental metals, the main method differed from the resistances measured in cold, mostly sputtered multilayers by a factor of 1.8 on average, with 16 too high, and several off by over threefold. A magnet counted by a quarter of the sum of its two spins' resistances. Without the 4 pairs that mix most in those samples the mean factor was 1.6. Where two pairs' measurements differ by over 75%, it ordered them rightly 83% of the time. Through a layer of h-BN it was many orders of magnitude under the one measurement, whose transferred sheet may not have been in clean contact. We found no usable measurement for a conducting liner, a residue or a compound's join. As a second code, SIESTA with TBtrans repeated 88 of our smaller junctions in PBEsol, on the same structures and by the same formula. Of those, 53 had a liner or residue, and 81 were drawn at random. It gave no result on 2 more. It hadn't finished 2 more. Our DFT code's whole resistance differed from SIESTA's by a median 1.9%, and by at most 17%.", "adhesion": "Works of adhesion missed our lab check, on 12 similar pairs, nearly all with Cu. Clean cells at 0 K differed from the measurements, most of which were made hot, by 99% of their size on average (10 too high).", "our_tests_of_these_stacks": "In 12 stacks, longer leads with refined k-points moved the resistance by under 4%, but by 9% through graphene. In eight, denser k-points moved the work by under 1%. The structure is far less sure. Nearly tied forms have differed twofold in resistance. In ten such joins a repeat of 1.6 to 2 times the area, with nearly the same amount, changed the resistance by a median 11% and by up to 33%. It changed the work by a median 11% and by up to 43%, except that the weakest join's doubled. Those changes include any misses of the searches. In 12 drawn at random, a search of twice the effort from another seed ended over 0.01 J/m² lower twice and higher twice, by up to 0.09 J/m² (about 4% of a typical work). ", "limits": "A join with foreign atoms is in the lowest form that was found with the conductors' faces free to rearrange, and not as a process would leave it. Leads of one conductor are aligned or twinned, so their clean join has no ordinary grain boundary and little or no resistance, whereas two conductors' has its own. The repeat is too small for wide islands. Semilocal functionals can make an oxide or a halide conduct too well."}, "layers_in_r²SCAN": {"lower Ru": {"crystal": "hcp", "surface_cells": 9, "principal_strains_in_the_plane_percent": [0.0, 0.0], "strain_along_the_normal_percent": 0.0}, "Si": {"atoms": {"Si": 7}, "atoms_per_nm2": 12.3, "range_of_their_heights_A": 2.33}, "upper Ru": {"crystal": "hcp", "surface_cells": 9, "principal_strains_in_the_plane_percent": [0.0, 0.0], "strain_along_the_normal_percent": 0.0, "least_angle_between_its_closest_rows_and_those_of_the_crystal_below_deg": 0}, "the_conductor's_atoms_at_the_join_beyond_two_perfect_faces": 2}, "resistance": {"by_method": {"r²SCAN": {"specific_resistance_fOhm_m2": 1.26, "conductance_per_fOhm_m2": 0.5417, "perfect_crystal's_ballistic_conductance_per_fOhm_m2": 1.7, "percent_of_channels_reflected": 68.1, "change_in_the_resistance_on_every_other_k_point_percent": -3.9}, "PBEsol": {"specific_resistance_fOhm_m2": 1.23, "conductance_per_fOhm_m2": 0.5486, "perfect_crystal's_ballistic_conductance_per_fOhm_m2": 1.69, "percent_of_channels_reflected": 67.5, "change_in_the_resistance_on_every_other_k_point_percent": -3.8}, "LAK": {"specific_resistance_fOhm_m2": 1.28, "conductance_per_fOhm_m2": 0.5346, "perfect_crystal's_ballistic_conductance_per_fOhm_m2": 1.71, "percent_of_channels_reflected": 68.7, "change_in_the_resistance_on_every_other_k_point_percent": -3.8}}, "range_across_methods_as_percent_of_their_mean": 4.3, "what_it_adds_to_a_via_of_10_by_10_nm_in_r²SCAN_ohm": 12.6}, "adhesion": {"the weakest cut": {"work_of_separation_J_m2": {"r²SCAN": 4.05, "PBEsol": 4.42, "RPBE": 3.41}, "Si_atoms_on_each_half": {"lower": 5, "upper": 2}, "outer_layers_of_each_relaxed_half_ending_at_its_face": {"lower": "9 Ru / 5 Si + 4 Ru", "upper": "9 Ru / 7 Ru + 2 Si"}, "work_functions_of_the_parted_faces_in_r²SCAN_eV": {"lower half": 4.88, "upper half": 4.91}}}, "other_low_forms": [{"r²SCAN_energy_over_the_given_form_J_m2": 0.112, "r²SCAN_specific_resistance_fOhm_m2": 1.09}, {"r²SCAN_energy_over_the_given_form_J_m2": 0.131, "r²SCAN_specific_resistance_fOhm_m2": 1.19}], "with_copper_for_comparison": {"Cu(111) | about 12 Si atoms per nm² | Cu(111)": {"specific_resistance_fOhm_m2": {"r²SCAN": 0.41, "PBEsol": 0.388, "LAK": 0.439}, "work_of_separation_J_m2": {"r²SCAN": 2.28, "PBEsol": 2.53, "RPBE": 1.69}, "notes": ["On parting, 6 Cu of the leads moved by over 1 Å (up to 2.6), and the work includes whatever that rebuilding gains."]}}, "bonds_and_charges_in_r²SCAN": {"Si": {"its_atoms": {"Si": {"atoms": 7, "mean_bader_charge_e": 0.6}}, "their_neighbours": {"Si-Si": {"shortest_A": 2.68}, "Si-Ru": {"shortest_A": 2.45, "within_3.07_A": {"for_each_atom": 7.6, "mean_A": 2.53}}}, "the_leads'_atoms_within_its_range_of_heights": {"Ru": {"atoms": 9, "mean_bader_charge_e": -0.29}}, "the_leads'_atoms_that_it_touches_beyond_that_range": {"Ru": {"atoms": 14, "mean_bader_charge_e": -0.12}}}, "the leads' deeper relaxed planes": {"lower Ru": {"Ru": {"atoms": 18, "mean_bader_charge_e": 0.01}}, "upper Ru": {"Ru": {"atoms": 15, "mean_bader_charge_e": 0.01}}}, "net_bader_charge_e_per_nm2": {"Si": 7.3}}, "notes": ["From the bottom up, the repeat's layers of atoms around the Si are 9 Ru / 9 Ru / 6 Si + 3 Ru / 8 Ru + 1 Si / 9 Ru / 9 Ru, with 2.1, 2.0, 2.1, 2.1 and 2.1 Å between their mean heights. The plane there that the fewest bonds between the leads' atoms cross has 19% as many as in the lower crystal, counting a bond as fading from 2.72 to 3.04 Å.", "On parting, 1 Ru of the leads moved by over 1 Å (up to 2.3), and the work includes whatever that rebuilding gains."], "structure": {"about": "The relaxed slab. Its first 18 atoms and its next 18 are perfect crystal, which the lower and the upper lead continue.", "cell_A": [[8.1127, 0.0, 0.0], [-4.0563, 7.0258, 0.0], [0.0, 0.0, 35.0]], "atoms_A": [["Ru", 0.0, 0.0, 8.631], ["Ru", -1.352, 2.342, 8.631], ["Ru", -2.704, 4.684, 8.631], ["Ru", 2.704, 0.0, 8.631], ["Ru", 1.352, 2.342, 8.631], ["Ru", 0.0, 4.684, 8.631], ["Ru", 5.408, 0.0, 8.631], ["Ru", 4.056, 2.342, 8.631], ["Ru", 2.704, 4.684, 8.631], ["Ru", -2.704, 6.245, 6.5], ["Ru", 0.0, 1.561, 6.5], ["Ru", -1.352, 3.903, 6.5], ["Ru", 0.0, 6.245, 6.5], ["Ru", 2.704, 1.561, 6.5], ["Ru", 1.352, 3.903, 6.5], ["Ru", 2.704, 6.245, 6.5], ["Ru", 5.408, 1.561, 6.5], ["Ru", 4.056, 3.903, 6.5], ["Ru", 2.71, 3.917, 25.537], ["Ru", 1.358, 6.259, 25.537], ["Ru", 4.063, 1.575, 25.537], ["Ru", 5.415, 3.917, 25.537], ["Ru", 4.063, 6.259, 25.537], ["Ru", 6.767, 1.575, 25.537], ["Ru", 0.006, 3.917, 25.537], ["Ru", -1.346, 6.259, 25.537], ["Ru", 1.358, 1.575, 25.537], ["Ru", 1.358, 4.698, 27.668], ["Ru", 4.063, 0.014, 27.668], ["Ru", 2.71, 2.356, 27.668], ["Ru", 4.063, 4.698, 27.668], ["Ru", 6.767, 0.014, 27.668], ["Ru", 5.415, 2.356, 27.668], ["Ru", -1.346, 4.698, 27.668], ["Ru", 1.358, 0.014, 27.668], ["Ru", 0.006, 2.356, 27.668], ["Ru", -2.694, 6.213, 14.947], ["Ru", 0.006, 1.515, 15.154], ["Ru", -1.35, 3.911, 14.98], ["Ru", -0.006, 6.213, 14.947], ["Ru", 2.706, 1.527, 15.161], ["Ru", 1.344, 3.916, 14.971], ["Ru", 2.706, 6.22, 14.93], ["Ru", 5.406, 1.515, 15.154], ["Ru", 4.068, 3.916, 14.971], ["Ru", 0.005, 0.012, 12.869], ["Ru", 6.762, 2.323, 12.927], ["Ru", -2.701, 4.672, 12.848], ["Ru", 2.706, 0.012, 12.874], ["Ru", 1.355, 2.324, 12.928], ["Ru", -0.001, 4.672, 12.848], ["Ru", 5.406, 0.012, 12.87], ["Ru", 4.055, 2.324, 12.928], ["Ru", 2.705, 4.676, 12.849], ["Ru", -2.704, 6.249, 10.744], ["Ru", 0.002, 1.563, 10.771], ["Ru", -1.351, 3.888, 10.757], ["Ru", 0.001, 6.249, 10.744], ["Ru", 2.705, 1.564, 10.772], ["Ru", 1.353, 3.89, 10.755], ["Ru", 2.705, 6.251, 10.744], ["Ru", 5.408, 1.563, 10.771], ["Ru", 4.057, 3.89, 10.755], ["Ru", 1.427, 4.742, 19.335], ["Ru", 4.079, 0.019, 19.051], ["Ru", 2.708, 2.423, 19.082], ["Ru", 3.99, 4.742, 19.335], ["Ru", 2.708, 7.016, 19.048], ["Ru", 5.412, 2.417, 19.054], ["Ru", 1.338, 0.019, 19.051], ["Ru", 0.004, 2.417, 19.054], ["Ru", 2.709, 3.874, 21.358], ["Ru", 1.347, 6.291, 21.293], ["Ru", 4.066, 1.569, 21.23], ["Ru", 5.424, 3.9, 21.321], ["Ru", 4.071, 6.291, 21.293], ["Ru", 6.765, 1.589, 21.231], ["Ru", -0.006, 3.9, 21.321], ["Ru", -1.347, 6.268, 21.282], ["Ru", 1.352, 1.569, 21.23], ["Ru", 1.358, 4.703, 23.426], ["Ru", 4.065, 0.019, 23.413], ["Ru", 2.71, 2.329, 23.424], ["Ru", 4.062, 4.703, 23.426], ["Ru", 6.766, 0.026, 23.39], ["Ru", 5.415, 2.344, 23.42], ["Ru", -1.347, 4.703, 23.395], ["Ru", 1.355, 0.02, 23.413], ["Ru", 0.005, 2.344, 23.42], ["Si", -1.349, 2.512, 16.999], ["Si", -1.349, 6.841, 16.99], ["Si", 4.084, 6.833, 16.991], ["Si", 1.331, 6.833, 16.991], ["Ru", -2.685, 4.74, 17.203], ["Si", 1.354, 2.561, 17.018], ["Ru", -0.013, 4.74, 17.203], ["Si", -1.348, 4.714, 19.321], ["Si", 4.061, 2.561, 17.019], ["Ru", 2.707, 4.774, 17.131]]}, "run_times": ["r²SCAN relaxation of a bulk crystal, in our DFT code (2 atoms): 7 s on 8 vCPUs (AMD EPYC).", "r²SCAN relaxation of the bulk crystals on their common plane lattice, in our DFT code (2 atoms): 11 s on 8 vCPUs (AMD EPYC).", "search for the stack's forms with the learned potentials PET-MAD-XS and PET-MAD, 7 runs (99 atoms): 852 to 2,205 s each on 16 vCPUs (AMD EPYC).", "r²SCAN relaxation of the stack, in our DFT code, 14 runs (97 to 100 atoms): 299 to 1,802 s each on 16 vCPUs (AMD EPYC, AMD EPYC 9755, AMD EPYC 9R45, Intel Xeon, Intel Xeon 6975P-C).", "r²SCAN single point of a strained bulk crystal, in our DFT code (2 atoms): 19 s on 8 vCPUs (AMD EPYC).", "r²SCAN single point, in our DFT code, 5 runs (45 to 99 atoms): 857 to 3,384 s each on 16 vCPUs (AMD EPYC, Intel Xeon).", "search for the weakest cut with the learned potentials PET-MAD-XS and PET-MAD, 2 runs (99 atoms): 181 to 237 s each on 16 vCPUs (AMD EPYC).", "r²SCAN relaxation of one of the parted halves, in our DFT code, 12 runs (45 to 54 atoms): 79 to 264 s each on 16 vCPUs (Intel Xeon).", "PBEsol relaxation of a bulk crystal, in our DFT code (2 atoms): 10 s on 8 vCPUs (AMD EPYC).", "PBEsol single point, in our DFT code, 3 runs (45 to 99 atoms): 170 to 1,729 s each on 16 vCPUs (AMD EPYC, Intel Xeon).", "RPBE relaxation of a bulk crystal, in our DFT code (2 atoms): 7 s on 8 vCPUs (AMD EPYC).", "RPBE single point, in our DFT code, 3 runs (45 to 99 atoms): 408 to 631 s each on 16 vCPUs (AMD EPYC, Intel Xeon).", "r²SCAN transmission in our DFT code, 3 runs (198 atoms): 1,259 to 1,391 s each on 32 vCPUs (AMD EPYC).", "PBEsol transmission in our DFT code (198 atoms): 947 s on 32 vCPUs (AMD EPYC).", "LAK transmission in our DFT code (198 atoms): 4,458 s on 32 vCPUs (Intel Xeon)."]}